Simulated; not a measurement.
{"formula": "Ge8Se7S", "space_group": "P-1", "property": "Seebeck coefficient against doping and temperature", "of": {"carriers": "holes"}, "method": {"name": "Boltzmann equation at a constant relaxation time, on HSE06's bands with spin–orbit coupling, as our own script fitted them to its levels and r²SCAN's", "program": "The DFT code and BoltzTraP2 26.3.1"}, "notes": ["BoltzTraP2 interpolated the bands from 716 k-points that symmetry leaves distinct, and misses further points near the edges by about 6 meV.", "Each mass is that of one parabolic band with as many holes and the same conductivity or Seebeck coefficient.", "The values without an axis are for grains of all orientations side by side. In so low a symmetry the axes are the conductivity's principal ones, which are found anew at each doping and temperature.", "While one sign of carrier conducts, the coefficient depends on how the relaxation time changes with energy, and not on its length. The second set of values has scattering in proportion to the density of states, which in doped crystals missed measurements by more, nearly always falling short, and sometimes had the wrong sign.", "The highest power factor is sought among the dopings of 10¹⁷ to 10²¹ per cm³ that give the coefficient the carriers' own sign, and leave the Fermi level within 0.5 eV of the gap.", "Doping only moves the Fermi level in the static crystal's bands, which is crude at 10²¹ per cm³. Phonon drag and polarons are left out, and whether the crystal can be so doped or so heated isn't calculated."], "caution": "Some of these results are doubtful; see the notes after them.", "values": {"net_doping_per_cm3": [1e+18, 1e+19, 1e+20, 1e+21], "seebeck_coefficient_microvolt_per_K": {"300 K": [528, 332, 158, 39], "600 K": [631, 434, 242, 84], "900 K": [683, 489, 294, 122]}, "seebeck_coefficient_with_scattering_by_density_of_states_microvolt_per_K": {"300 K": [470, 275, 102, 12], "600 K": [558, 360, 171, 38], "900 K": [610, 416, 223, 68]}, "seebeck_coefficient_by_axis_microvolt_per_K": {"best conducting": {"300 K": [516, 320, 146, 47], "600 K": [621, 424, 235, 81], "900 K": [673, 480, 285, 110]}, "second": {"300 K": [545, 350, 176, 37], "600 K": [643, 445, 251, 81], "900 K": [686, 492, 296, 115]}, "third": {"300 K": [541, 344, 166, 24], "600 K": [639, 441, 248, 95], "900 K": [700, 506, 311, 152]}}, "conductivity_over_relaxation_time_1e18_per_ohm_m_s": {"300 K": [0.029, 0.29, 3.0, 26], "600 K": [0.029, 0.29, 2.9, 24], "900 K": [0.027, 0.27, 2.6, 22]}, "conductivity_over_relaxation_time_by_axis_1e18_per_ohm_m_s": {"best conducting": {"300 K": [0.048, 0.48, 4.7, 37], "600 K": [0.044, 0.44, 4.3, 34], "900 K": [0.038, 0.38, 3.7, 30]}, "second": {"300 K": [0.021, 0.22, 2.5, 24], "600 K": [0.025, 0.25, 2.5, 21], "900 K": [0.023, 0.23, 2.3, 20]}, "third": {"300 K": [0.018, 0.18, 2.0, 17], "600 K": [0.019, 0.19, 2.0, 16], "900 K": [0.019, 0.19, 1.8, 17]}}, "undoped_seebeck_coefficient_microvolt_per_K": {"900 K": -419}, "undoped_seebeck_coefficient_with_scattering_by_density_of_states_microvolt_per_K": {"900 K": -402}, "undoped_seebeck_coefficient_by_axis_microvolt_per_K": {"best conducting": {"900 K": -462}, "second": {"900 K": -401}, "third": {"900 K": -330}}, "undoped_conductivity_over_relaxation_time_1e18_per_ohm_m_s": {"900 K": 0.0028}, "undoped_conductivity_over_relaxation_time_by_axis_1e18_per_ohm_m_s": {"best conducting": {"900 K": 0.0044}, "second": {"900 K": 0.0023}, "third": {"900 K": 0.0016}}, "undoped_carriers_of_each_sign_per_cm3": {"900 K": 2.9e+16}, "fermi_level_below_the_valence_band_top_eV": {"300 K": [-0.09, -0.03, 0.05, 0.23], "600 K": [-0.24, -0.12, 0.01, 0.21], "900 K": [-0.42, -0.24, -0.05, 0.19]}, "conductivity_mass_in_electron_masses": {"300 K": [0.97, 0.97, 0.93, 1.1], "600 K": [0.96, 0.96, 0.96, 1.2], "900 K": [1.1, 1.1, 1.1, 1.3]}, "seebeck_mass_in_electron_masses": {"300 K": [1.3, 1.3, 1.4, 1.3], "600 K": [1.5, 1.5, 1.5, 1.5], "900 K": [1.5, 1.5, 1.5, 1.5]}, "highest_power_factor_over_relaxation_time_1e10_W_per_m_K2_s": {"300 K": 9.1, "600 K": 22, "900 K": 35}, "doping_at_that_power_factor_per_cm3": {"300 K": 3e+20, "600 K": 3e+20, "900 K": 6e+20}, "seebeck_coefficient_at_that_power_factor_microvolt_per_K": {"300 K": 100, "600 K": 151, "900 K": 157}, "gap_of_these_bands_eV": 1.39}, "structure": {"cell": {"a": 8.805, "b": 8.805, "c": 11.539, "alpha": 73.81, "beta": 73.65, "gamma": 62.17}, "sites": [["Ge", "2i", 0.088, 0.2162, 0.1227], ["Ge", "2i", 0.0898, 0.4721, 0.6256], ["Ge", "2i", 0.1533, 0.0244, 0.8768], ["Ge", "2i", 0.1587, 0.7781, 0.3762], ["Ge", "2i", 0.3332, 0.7267, 0.6297], ["Ge", "2i", 0.3495, 0.4641, 0.1214], ["Ge", "2i", 0.4004, 0.2845, 0.8785], ["Ge", "2i", 0.409, 0.0274, 0.3754], ["Se", "2i", 0.0305, 0.5211, 0.1459], ["Se", "2i", 0.1023, 0.0964, 0.3512], ["Se", "2i", 0.1471, 0.1537, 0.6481], ["Se", "2i", 0.2808, 0.7701, 0.1469], ["Se", "2i", 0.358, 0.3437, 0.3496], ["Se", "2i", 0.3936, 0.4076, 0.6505], ["Se", "2i", 0.4698, 0.9778, 0.8529], ["S", "2i", 0.2156, 0.7361, 0.8467]], "relaxed_in": "r²SCAN+rVV10", "starting_structure": "an ordered model of a disordered alloy, made by putting other elements into a structure from the Materials Project or the Crystallography Open Database and relaxing it with the learned potential PET-OMat"}, "ground_state": {"method": "r²SCAN+rVV10", "program": "dft", "energy_above_hull_meV_per_atom": 30, "magnetic_order": "none"}, "notes_on_the_results": {"notes": ["The bands are r²SCAN's, corrected by a fit to HSE06's own levels at 36 k-points. Near the edges the fit misses a point that is left out of it by about 7 meV, on average.", "The bands have a gap of 1.39 eV, against a gap of 1.08 eV in r²SCAN with spin–orbit coupling.", "Within 0.3 eV of their top, the valence bands have maxima at Γ (one valley), at a point near k = (0.31, −0.31, 0.03) (2 valleys, 0.08 eV lower), at a point near k = (0.46, 0.19, 0) (2 valleys, 0.28 eV lower), at a point near k = (0.35, 0.58, 0.44) (2 valleys, 0.28 eV lower) and further off at other points. Here k is in the reciprocal axes of the conventional cell. Valleys with a barrier of under 15 meV between them count as one.", "The undoped values hang on the gap, and the coefficient above all on the assumption that electrons and holes have the same relaxation time. At 900 K they hold only for a perfect crystal, since a real one's defects can outnumber so few carriers. At 300 and 600 K the gap is too wide for the sums to give them.", "The remaining notes are on the crystal's structure and ground state.", "At its size, the gap in r²SCAN+rVV10 is typically 20 to 40% too narrow, by our tests, and can be under half the real one."], "on_the_method": {"known_error": "In our only tests with gaps over 1 eV in r²SCAN, on three oxides and TiCoSb, whose gaps reach 2.2 eV, it fell short of all 14 measured coefficients, typically by a third."}}, "run_times": {"this_property": ["r²SCAN single point, 2 runs (32 atoms): 56 s (18 k-points) and 95 s (60 k-points) on 4 vCPUs (Intel Xeon).", "r²SCAN single point with band energies (32 atoms, 18 k-points, bands at 68 k-points): 4 s on one H100 GPU.", "r²SCAN single point with band energies (32 atoms, 18 k-points, bands at 52 k-points): 77 s on 4 vCPUs (Intel Xeon 6975P-C).", "r²SCAN+SOC single point with band energies, 30 runs (32 atoms, 18 k-points): from 62 s (bands at 6 k-points) to 3.5 min (bands at 33 k-points) on 16 vCPUs, summing to 58 min.", "Gaussian-process model of a hybrid's correction to the bands, 3 runs: 8 to 10 s each on 4 vCPUs (AMD EPYC), summing to 26 s.", "HSE06+SOC single point with band energies, 5 runs (32 atoms, 8 k-points, bands at 6 k-points, light settings): 4.7 to 6.2 min each on 32 vCPUs (AMD EPYC), summing to 27 min.", "BoltzTraP2, band interpolation and Boltzmann transport (32 atoms, 19 bands, 716 irreducible k-points): 36 s on 4 vCPUs (AMD EPYC).", "BoltzTraP2, band interpolation and search for valleys (32 atoms, 19 bands, 716 irreducible k-points): 24 s on 4 vCPUs (AMD EPYC).", "Together these used 30 vCPU-hours and 4 s of an H100."]}}